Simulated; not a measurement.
{"formula": "KYbSiS4", "space_group": "P2_1", "property": "the gap and the moments in HISS, a hybrid with two range separations", "method": {"name": "a middle-range hybrid, starting from the crystal as relaxed in r²SCAN", "program": "dft", "run_in": "HISS", "in_general": "HISS has exact exchange only at middle range (Lucero et al., 2012). Spin–orbit coupling and zero-point motion are left out. Allowing for those, in our tests it usually beat HSE06 in main-group semiconductors above 1.5 eV (tetrahedral ones mostly within 0.3), copper and silver halides, and wide-gap ionic crystals, though there it stays too narrow. Narrower gaps were too wide, and transition-metal oxides' by up to 3 eV. The DFT code gives the levels and the moments, and our own scripts find the band edges among them.", "caveats": ["The authors of HISS fitted its three parameters partly to the band gaps of a small set of solids, and this crystal may have been among them."]}, "notes": ["The DFT code calculated the crystal as relaxed in r²SCAN, with no atom moved and in its magnetic order, in HISS, which has exact exchange only at middle range, on PBE: at most 36%, where two electrons are 0.8 Å apart, and none where they meet or are far apart."], "values": {"band_gap_by_HISS_in_eV": 2.65, "excess_of_the_least_direct_gap_over_the_band_gap_by_HISS_in_eV": 0.01}, "structure": {"cell": {"a": 6.398, "b": 6.619, "c": 8.54, "beta": 107.35}, "sites": [["K", "2a", 0.2347, 0, 0.4359], ["Yb", "2a", 0.2658, 0.97, 0.947], ["Si", "2a", 0.2797, 0.5182, 0.1737], ["S", "2a", 0.0735, 0.5758, 0.9329], ["S", "2a", 0.0827, 0.5195, 0.3313], ["S", "2a", 0.4779, 0.2479, 0.7804], ["S", "2a", 0.4717, 0.2515, 0.1973]], "relaxed_in": "r²SCAN", "starting_structure": "a measured one from the Crystallography Open Database"}, "notes_on_the_results": {"notes": ["Band gap (HISS): 2.65 eV, indirect. The least direct gap is 2.66 eV. That is in the zone of the magnetic cell, which is twice as large as the crystal's primitive cell and folds its bands. r²SCAN's own gap is 0.26 eV, and direct.", "Moments in HISS: Yb 0.97 (0.71 before) μB, with a net moment of 0.00 μB per formula unit."]}, "run_times": {"this_calculation": ["HISS single point with band energies, 3 runs (28 atoms, 12 k-points, spin-polarised): from 17 min (bands at 5 k-points) to 23 min (bands at 15 k-points) on 32 vCPUs (AMD EPYC), summing to 60 min."]}}